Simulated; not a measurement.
{"formula": "Mg3CoO4", "space_group": "Cmmm", "property": "effective masses", "method": {"name": "r²SCAN+U without spin–orbit coupling or phonons, as the bare bands' conductivity masses, averaged over each edge's carriers at 300 K", "program": "The DFT code and BoltzTraP2 26.3.1"}, "notes": ["A carrier's mass is the harmonic mean over directions.", "The distance to the next band is the least at one k-point, among the states within 0.1 eV of the edge.", "The masses are averaged over magnetic domains.", "The moments are held in their order, which a real crystal may have lost at 300 K. Another order, even of nearly the same energy, can halve or double a heavy mass.", "Values are capped at 50 mₑ. A heavier mass is only rough, and the interpolation's noise can make it far too light.", "These masses can depend strongly on the U, and with the same U two codes differed by a quarter in one of our tests. Real carriers in such a crystal may hop as small polarons, which are left out.", "The remaining notes are on the crystal's structure and ground state.", "In our tests on oxides, the gap in r²SCAN with a U missed measured ones by 0.5 eV on average, and was about as often too wide as too narrow.", "r²SCAN+U can choose the wrong magnetic order, or give one to a crystal that really has none."], "caution": "Some of these results are doubtful; see the notes after them.", "structure": {"cell": {"a": 5.959, "b": 8.451, "c": 2.984}, "sites": [["Mg", "2a", 0, 0, 0], ["Mg", "4f", 0.25, 0.25, 0.5], ["Co", "2b", 0.5, 0, 0], ["O", "4h", 0.2455, 0, 0.5], ["O", "4i", 0, 0.2468, 0]], "relaxed_in": "r²SCAN+U (U = 2.3 eV on Co)", "starting_structure": "a calculated one from the Open Quantum Materials Database"}, "values": {"electron_mass_mₑ": 17, "electron_masses_by_direction_mₑ": {"along c": 6.8, "along a": 47, "along b": "over 50"}, "electron_density_of_states_mass_mₑ": 14, "effective_density_of_conduction_states_at_300_K_per_cm3": 1.3e+21, "distance_to_the_next_conduction_band_of_its_spin_eV": 0.94, "hole_mass_mₑ": 5.2, "hole_masses_by_direction_mₑ": {"along a": 3.6, "along c": 5.1, "along b": 9.8}, "hole_density_of_states_mass_mₑ": 11, "effective_density_of_valence_states_at_300_K_per_cm3": 8.6e+20, "distance_to_the_next_valence_band_of_its_spin_eV": 0.0}, "ground_state": {"method": "r²SCAN+U", "program": "dft", "energy_above_hull_meV_per_atom": 2, "magnetic_order": "antiferromagnetic"}, "notes_on_the_results": {"notes": ["Electrons: 6.84 mₑ along c, 47.0 along a and 110 along b, with a harmonic mean of 17.0. Their density-of-states mass, with all bands and valleys, is 13.6 mₑ. At the edge's own wavevector, the next band of its spin lies 1.32 eV higher. Among the states within 0.1 eV of the edge, that vertical distance falls to about 0.94 eV.", "The magnetic cell is twice as large as the crystal's primitive cell. That folds the bands, so the next band can be the same one, brought from another wavevector."], "on_the_method": {"known_error": "We have no test on magnets or on bands as narrow as its electrons' and holes', whose masses depend strongly on the functional and the U, and whose real carriers often hop as small polarons."}}, "run_times": {"this_property": ["r²SCAN+U single point with band energies, 5 runs (16 atoms, 270 k-points, spin-polarised): from 15 s (bands at 104 k-points) to 32 s (bands at 320 k-points) on 16 vCPUs (AMD EPYC), summing to 1.9 min.", "BoltzTraP2, band interpolation and Boltzmann transport (16 atoms, 10 bands, 613 irreducible k-points): 7 s on 4 vCPUs (AMD EPYC).", "Together these used 30 vCPU-minutes."]}}